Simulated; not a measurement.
{"formula": "Mn3Ta2O8", "space_group": "I4_1/a", "property": "band gap", "method": {"name": "HSE06, without phonons or spin–orbit coupling, but for the values that name the coupling", "program": "dft", "known_error": "In our tests on 44 magnetic insulators of 3d metals, HSE06 missed the measured gap, mostly an edge of absorption, by 0.7 eV on average, and was usually too wide."}, "notes": ["Excitations within a partly filled d shell can absorb light far below this gap.", "That is with the moments along c, and is only an estimate, since a magnet's band edges may be other states in the two methods.", "Coordinates of k are in the reciprocal axes of the conventional cell.", "The remaining notes are on the crystal's structure and ground state.", "A real form can lie above another if it is made at high pressure or temperature. DFT can also misrank two forms, as r²SCAN puts rutile above anatase, and hcp Co above bcc.", "r²SCAN+U can choose the wrong magnetic order, or give one to a crystal that really has none."], "caution": "The crystal's structure or ground state is in some doubt; see the notes after the results.", "values": {"band_gap_eV": 3.85, "gap_type": "indirect", "valence_top_at": "zone-boundary point k = (0.5, 0.5, 0.5)", "conduction_bottom_at": "Γ", "least_direct_gap_eV": 3.88, "least_direct_gap_at": "Γ", "band_gap_with_spin_orbit_eV": 3.82, "sizes_of_the_largest_moments_within_atomic_spheres_μB": {"Mn": 4.31}}, "structure": {"origin_choice": 2, "cell": {"a": 11.274, "c": 9.83}, "sites": [["Mn", "4a", 0, 0.25, 0.125], ["Mn", "4b", 0, 0.25, 0.625], ["Mn", "16f", 0.1156, 0.0443, 0.4065], ["Ta", "16f", 0.0762, 0.0549, 0.8705], ["O", "16f", 0.0374, 0.3968, 0.0194], ["O", "16f", 0.0504, 0.3785, 0.466], ["O", "16f", 0.062, 0.4472, 0.7534], ["O", "16f", 0.1777, 0.4609, 0.2454]], "relaxed_in": "r²SCAN+U (U = 1.7 eV on Mn)", "starting_structure": "a measured one from the Crystallography Open Database"}, "ground_state": {"method": "r²SCAN+U", "program": "dft", "energy_above_hull_meV_per_atom": 24, "band_gap_eV": 2.91, "band_gap_with_spin_orbit_eV": 2.88, "magnetic_order": "antiferromagnetic"}, "notes_on_the_results": {"notes": ["The gap with spin–orbit coupling is HSE06's, less the 0.03 eV that the coupling takes from the gap in r²SCAN+U on this structure.", "The remaining notes are on the crystal's structure and ground state.", "Another structure of this formula, one built by analogy with a form of Zn₂MnTa₂O₈, in space group C2/c, lies 19 meV per atom below the crystal."]}, "run_times": {"this_property": ["HSE06 single point with band energies (52 atoms, 16 k-points, bands at 2 k-points, spin-polarised): 3.0 min on 32 vCPUs (AMD EPYC)."]}}